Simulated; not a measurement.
{"material": "amorphous SiO₂/largely crystalline HfO₂ with an oxide layer of 75% Y and 25% Sc", "family": "dipole layers between amorphous silica and largely crystalline hafnia", "design": {"dopant": "Y", "codopant": "Sc", "share": 25}, "added_cations_1e14_per_cm2": {"Sc": 1.81, "Y": 5.44}, "method": "Learned potentials made this structure. NEP89 quenched the two films, and PET-MAD relaxed them, and then, with every mass set to 25 u, melted the middle of the stack at 5000 K, held it at 3200 K for 4.5 ps, cooled it to 1400 K in 9 ps and then to 100 K, and relaxed it. r²SCAN at 500 eV (PAW, Γ point, dipole correction) then relaxed it for up to 12 steps, towards 0.12 eV/Å. Atoms tagged 0 stayed where the potentials put them, and those tagged 2 moved as one body. The undoped stacks' and crystalline oxides' values were calculated beforehand in the DFT code, with the same PAW files. A threshold shift is the vacuum step of a blank, which is the same stack with a layer of HfO₂, less this stack's.", "check_against_measurements": "This method missed its check: for six elements, differences between mean shifts were 0.32 V off, where 0.25 was allowed and predicting no change gives 0.44. That supports a large change's direction, and not its size. The other quantities are unchecked. Measured with Sc alone, in other stacks: −0.05 V for a whole film of its oxide, with fixed charge taken out (Adachi et al., ECS Transactions 11(4), 157, 2007). Measured with Y alone, in other stacks: −0.14 V for 0.1 nm of its oxide, and −0.22 V for 0.7 nm (Zheng et al., IEEE Transactions on Electron Devices, 2022).", "limits": "There is no silicon channel, gate metal or fixed charge, and the layer was put at the interface by hand. The potentials have no explicit long-range electrostatics. PET-MAD's energies favour large dipoles more than r²SCAN's do, so it probably exaggerates differences between layers. The slab's free faces can set its gap. The melt's height is fixed by an assumed volume for each oxide, which the added thickness mostly repeats.", "note": "This is one small glass. Its step scatters from glass to glass by 0.6 to 1.2 V, depending on the layer, so only the mean of many is a prediction. A state's shares are as the DFT code divides it among the atoms, and another division would give other shares.", "zero_of_the_shifts": "The blank only adds HfO₂ to HfO₂, which should shift nothing, yet its vacuum step lies 0.26 ± 0.05 V from that of the stack with no layer, for an unknown cause. So the zero of these shifts is unsure by about that much, and those from the blank were mostly more negative than the measured ones.", "threshold_shift_of_all_cells_V": {"mean": -0.371, "standard_error": 0.071, "cells": 128, "mean_from_the_stack_with_no_layer": -0.106}, "r2SCAN": {"vacuum_step_hafnia_less_silica_eV": -1.663, "slab_gap_eV": 4.068, "highest_filled_state_shares": {"O": 0.95, "Si": 0.01, "Hf": 0.02, "Y": 0.01, "Sc": 0.0}, "lowest_empty_state_shares": {"O": 0.41, "Si": 0.0, "Hf": 0.58, "Y": 0.01, "Sc": 0.01}, "threshold_shift_V": 0.003, "largest_force_left_eV_per_angstrom": 0.109, "dopants": {"Sc": {"effective_coordination_number": 4.79, "oxygen_bond_angstrom": 2.068, "share_of_its_oxygens_on_Si": 0.11, "share_of_its_oxygens_on_Hf": 0.78}, "Y": {"effective_coordination_number": 5.22, "oxygen_bond_angstrom": 2.295, "share_of_its_oxygens_on_Si": 0.29, "share_of_its_oxygens_on_Hf": 0.67}}, "Si_O_Si_bridges": 43, "oxygens_on_one_Si": 10, "O_O_bonds": 0}, "structure_from_the_learned_potentials": {"cell_angstrom": [10.5, 10.5, 29.0], "elements": "O O O O O O Si O O O O Si O Si O O O O O O Si Si O O O Si O O Si Si O O Si O O O Si Si O O O Si O Si O Si O O O O O Si Si Si O O Si Si O Si O Si O Si O O O Si O O O Si O Hf Hf O O Hf O Hf Hf O O Hf O O Hf O O O O O Hf Hf Hf O O O O O O Hf O Hf O O O Hf O Hf O Hf Hf Hf O O Hf O O O O O O Hf O O O O O O O O Hf O O O Hf Hf O O Hf Hf O O O O O Y O O Y O Sc Y Sc O O O Y O Y O O Y", "tags": "01110010100100101010101110010100001011001011010001100111001001001101110112221122112222222111111122212222122211122111112121111222112112212122211111111111111111111111", "positions_angstrom": [[5.513, 0.102, 5.47], [9.394, 0.849, 9.758], [0.038, 6.426, 12.217], [6.02, 6.812, 10.375], [1.048, 9.253, 6.233], [4.401, 6.578, 8.358], [4.347, 3.392, 9.579], [0.268, 1.223, 5.428], [2.278, 2.809, 15.53], [9.171, 1.807, 7.415], [7.974, 6.078, 5.3], [5.358, 2.299, 15.67], [6.774, 4.021, 6.279], [9.333, 6.546, 8.042], [9.638, 4.105, 11.521], [2.059, 8.61, 8.547], [8.198, 0.286, 12.058], [5.366, 3.629, 8.36], [9.571, 6.775, 9.657], [2.837, 3.448, 8.92], [5.074, 7.644, 9.349], [8.251, 4.642, 6.079], [4.698, 4.497, 10.696], [0.262, 7.625, 18.398], [4.322, 1.953, 10.354], [6.03, 10.327, 8.484], [4.247, 4.987, 6.316], [6.683, 0.305, 9.889], [10.263, 1.562, 8.567], [2.391, 8.864, 10.084], [8.074, 7.434, 7.487], [4.642, 2.486, 6.061], [9.298, 1.867, 5.795], [9.106, 3.44, 5.357], [9.061, 8.424, 11.677], [2.879, 0.58, 5.969], [7.994, 0.985, 10.629], [0.461, 4.881, 12.04], [4.71, 0.629, 7.943], [7.489, 8.835, 5.374], [7.655, 2.534, 11.005], [4.408, 0.924, 6.353], [1.107, 8.245, 10.851], [3.053, 1.305, 11.135], [7.22, 0.104, 7.43], [8.151, 3.702, 12.031], [5.75, 8.758, 8.246], [9.016, 5.047, 7.468], [2.831, 7.26, 6.413], [1.441, 4.813, 10.728], [2.58, 10.389, 10.539], [1.318, 0.357, 6.349], [1.547, 7.996, 7.139], [1.541, 3.434, 9.887], [4.603, 6.512, 15.213], [0.247, 3.036, 9.038], [7.268, 7.373, 6.054], [4.265, 6.544, 6.736], [8.822, 9.406, 14.206], [5.257, 3.793, 6.748], [1.049, 0.831, 7.886], [5.623, 5.608, 11.454], [5.643, 7.14, 6.094], [7.098, 10.354, 5.818], [8.475, 3.325, 13.589], [3.9, 8.259, 10.326], [0.276, 7.023, 7.422], [8.134, 9.291, 12.719], [7.032, 4.901, 11.942], [1.759, 2.27, 10.999], [8.124, 0.929, 5.156], [10.169, 7.476, 11.025], [9.677, 3.353, 16.195], [0.411, 1.84, 23.413], [0.412, 7.095, 23.411], [5.664, 2.993, 23.834], [5.942, 8.759, 15.652], [5.578, 3.402, 18.641], [9.165, 8.244, 23.836], [9.162, 9.68, 22.307], [4.215, 6.205, 19.654], [2.53, 5.319, 16.529], [2.156, 8.242, 23.837], [7.411, 7.096, 23.416], [7.411, 0.591, 21.826], [3.91, 0.59, 21.824], [2.161, 4.429, 22.314], [5.662, 8.244, 23.844], [9.162, 5.802, 23.785], [5.754, 4.646, 20.268], [7.624, 3.15, 18.842], [1.845, 9.229, 17.029], [5.871, 6.998, 16.648], [2.841, 0.758, 14.478], [7.828, 1.22, 19.685], [5.6, 1.734, 19.704], [7.415, 3.317, 22.02], [3.911, 5.842, 21.829], [0.414, 5.833, 21.832], [2.783, 9.316, 14.235], [0.413, 3.308, 22.022], [3.911, 7.093, 23.416], [5.658, 0.553, 23.781], [2.16, 9.678, 22.306], [7.231, 10.481, 18.329], [0.411, 8.557, 22.013], [2.164, 5.8, 23.786], [5.663, 4.433, 22.31], [8.777, 7.159, 20.013], [2.493, 3.504, 17.566], [0.505, 7.124, 15.838], [5.661, 9.681, 22.312], [9.165, 4.431, 22.313], [9.24, 7.196, 16.827], [5.553, 9.665, 20.206], [9.245, 4.539, 20.265], [0.122, 6.049, 19.67], [4.559, 2.9, 16.979], [2.159, 2.99, 23.842], [9.152, 5.552, 18.037], [3.912, 3.316, 22.025], [6.909, 2.001, 16.068], [2.195, 6.555, 19.494], [7.551, 5.588, 19.573], [2.813, 1.694, 18.628], [9.16, 0.55, 23.78], [3.912, 8.564, 22.027], [0.411, 0.583, 21.828], [3.747, 4.394, 18.911], [9.692, 1.494, 18.841], [7.41, 5.843, 21.832], [0.79, 0.892, 14.541], [7.315, 8.694, 19.575], [9.162, 2.992, 23.839], [5.66, 5.802, 23.784], [6.075, 7.079, 19.839], [7.412, 1.847, 23.409], [3.898, 0.462, 19.762], [7.41, 8.564, 22.025], [2.16, 0.548, 23.778], [3.91, 1.843, 23.41], [2.075, 7.26, 17.363], [2.266, 9.835, 20.113], [4.165, 7.267, 17.888], [3.395, 1.251, 12.701], [4.672, 0.917, 15.262], [9.535, 9.354, 16.766], [3.449, 4.826, 14.523], [7.771, 6.312, 15.687], [8.944, 9.861, 20.179], [7.528, 10.154, 16.122], [6.333, 5.208, 17.764], [9.625, 3.415, 18.248], [7.682, 4.112, 15.4], [0.341, 2.85, 14.673], [6.62, 8.794, 12.811], [4.709, 6.155, 12.673], [1.163, 4.307, 13.397], [0.419, 10.009, 18.728], [0.931, 4.25, 18.677], [0.486, 9.208, 15.039], [5.35, 3.592, 14.676], [7.461, 7.95, 17.711], [4.834, 8.195, 13.766]]}, "structure_after_r2SCAN": {"cell_angstrom": [10.5, 10.5, 29.0], "elements": "O O O O O O Si O O O O Si O Si O O O O O O Si Si O O O Si O O Si Si O O Si O O O Si Si O O O Si O Si O Si O O O O O Si Si Si O O Si Si O Si O Si O Si O O O Si O O O Si O Hf Hf O O Hf O Hf Hf O O Hf O O Hf O O O O O Hf Hf Hf O O O O O O Hf O Hf O O O Hf O Hf O Hf Hf Hf O O Hf O O O O O O Hf O O O O O O O O Hf O O O Hf Hf O O Hf Hf O O O O O Y O O Y O Sc Y Sc O O O Y O Y O O Y", "tags": "01110010100100101010101110010100001011001011010001100111001001001101110112221122112222222111111122212222122211122111112121111222112112212122211111111111111111111111", "positions_angstrom": [[5.513, 0.102, 5.47], [9.412, 0.821, 9.75], [0.015, 6.42, 12.202], [6.04, 6.772, 10.326], [1.048, 9.253, 6.233], [4.401, 6.578, 8.358], [4.343, 3.36, 9.56], [0.268, 1.223, 5.428], [2.2, 2.492, 15.293], [9.171, 1.807, 7.415], [7.974, 6.078, 5.3], [5.321, 1.989, 15.388], [6.774, 4.021, 6.279], [9.333, 6.546, 8.042], [9.615, 4.129, 11.438], [2.059, 8.61, 8.547], [8.199, 0.249, 12.034], [5.366, 3.629, 8.36], [9.581, 6.721, 9.643], [2.837, 3.448, 8.92], [5.08, 7.641, 9.344], [8.251, 4.642, 6.079], [4.697, 4.442, 10.685], [0.239, 7.211, 18.121], [4.309, 1.914, 10.314], [6.03, 10.327, 8.484], [4.247, 4.987, 6.316], [6.691, 0.273, 9.886], [10.263, 1.562, 8.567], [2.386, 8.836, 10.082], [8.074, 7.434, 7.487], [4.642, 2.486, 6.061], [9.298, 1.867, 5.795], [9.106, 3.44, 5.357], [8.994, 8.391, 11.536], [2.879, 0.58, 5.969], [8.005, 0.952, 10.605], [0.436, 4.873, 11.996], [4.71, 0.629, 7.943], [7.489, 8.835, 5.374], [7.664, 2.503, 10.93], [4.408, 0.924, 6.353], [1.095, 8.227, 10.846], [3.023, 1.285, 11.075], [7.22, 0.104, 7.43], [8.156, 3.664, 11.955], [5.75, 8.758, 8.246], [9.016, 5.047, 7.468], [2.831, 7.26, 6.413], [1.429, 4.828, 10.692], [2.551, 10.37, 10.495], [1.318, 0.357, 6.349], [1.547, 7.996, 7.139], [1.529, 3.445, 9.859], [4.408, 6.339, 15.057], [0.235, 3.046, 9.015], [7.268, 7.373, 6.054], [4.265, 6.544, 6.736], [8.762, 9.195, 14.067], [5.257, 3.793, 6.748], [1.049, 0.831, 7.886], [5.644, 5.561, 11.389], [5.643, 7.14, 6.094], [7.098, 10.354, 5.818], [8.509, 3.209, 13.478], [3.898, 8.236, 10.333], [0.276, 7.023, 7.422], [8.058, 9.217, 12.593], [7.041, 4.856, 11.888], [1.737, 2.265, 10.957], [8.124, 0.929, 5.156], [10.158, 7.454, 10.988], [9.653, 2.964, 16.006], [0.386, 1.376, 23.114], [0.387, 6.631, 23.112], [5.639, 2.529, 23.535], [5.905, 8.461, 15.512], [5.54, 2.978, 18.352], [9.14, 7.781, 23.536], [9.137, 9.216, 22.008], [4.172, 5.797, 19.398], [2.479, 4.966, 16.309], [2.131, 7.779, 23.538], [7.386, 6.632, 23.117], [7.386, 0.127, 21.527], [3.886, 0.127, 21.525], [2.137, 3.965, 22.015], [5.637, 7.78, 23.544], [9.137, 5.338, 23.485], [5.734, 4.209, 19.97], [7.583, 2.732, 18.543], [1.815, 8.889, 16.79], [5.815, 6.664, 16.404], [2.737, 0.558, 14.329], [7.766, 0.814, 19.434], [5.563, 1.322, 19.438], [7.39, 2.853, 21.72], [3.886, 5.378, 21.53], [0.39, 5.37, 21.532], [2.674, 9.12, 13.998], [0.388, 2.844, 21.723], [3.886, 6.629, 23.116], [5.634, 0.089, 23.482], [2.135, 9.214, 22.007], [7.186, 10.076, 18.083], [0.386, 8.094, 21.714], [2.139, 5.336, 23.486], [5.638, 3.969, 22.011], [8.764, 6.716, 19.739], [2.451, 3.138, 17.314], [0.476, 6.815, 15.566], [5.636, 9.217, 22.012], [9.14, 3.967, 22.014], [9.213, 6.848, 16.573], [5.518, 9.232, 19.917], [9.214, 4.094, 19.966], [0.103, 5.631, 19.393], [4.484, 2.539, 16.696], [2.134, 2.526, 23.543], [9.113, 5.14, 17.724], [3.887, 2.852, 21.726], [6.851, 1.683, 15.851], [2.16, 6.153, 19.238], [7.523, 5.166, 19.26], [2.782, 1.296, 18.357], [9.135, 0.086, 23.48], [3.887, 8.1, 21.727], [0.386, 0.12, 21.528], [3.721, 4.001, 18.639], [9.646, 1.075, 18.606], [7.385, 5.379, 21.532], [0.678, 0.628, 14.35], [7.287, 8.266, 19.32], [9.137, 2.528, 23.54], [5.635, 5.338, 23.485], [6.054, 6.64, 19.565], [7.387, 1.383, 23.11], [3.866, 0.026, 19.457], [7.386, 8.101, 21.726], [2.135, 0.084, 23.479], [3.886, 1.379, 23.111], [2.054, 6.911, 17.102], [2.25, 9.398, 19.835], [4.131, 6.916, 17.686], [3.345, 1.221, 12.637], [4.639, 0.599, 14.987], [9.496, 8.997, 16.577], [3.418, 4.586, 14.295], [7.713, 6.026, 15.414], [8.917, 9.428, 19.897], [7.493, 9.864, 15.896], [6.302, 4.782, 17.427], [9.602, 2.989, 18.044], [7.656, 3.826, 15.356], [0.241, 2.592, 14.427], [6.53, 8.77, 12.666], [4.715, 6.089, 12.588], [1.13, 4.215, 13.308], [0.365, 9.616, 18.485], [0.903, 3.841, 18.452], [0.443, 8.923, 14.819], [5.331, 3.326, 14.454], [7.437, 7.522, 17.49], [4.744, 8.09, 13.64]]}, "run_times": ["melt and quench of 2 cells with the learned potential PET-MAD, 64 runs (164 atoms): 2,374 to 6,176 s each on 4 vCPUs (AMD EPYC, Intel Xeon).", "r²SCAN relaxation, 128 runs (164 atoms): 116 to 1,543 s each on 16 vCPUs (AMD EPYC, Intel Xeon).", "HSE06 single point, 4 runs (164 atoms): 417 to 856 s each on 16 vCPUs (AMD EPYC, Intel Xeon)."]}